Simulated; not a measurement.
{"formula": "Pt2HfGa", "space_group": "Fm-3m", "property": "optical response and colour of a metal", "method": {"name": "r²SCAN", "program": "dft", "known_error": "In our tests on 21 metals, its reflectance near 633 nm missed the measured one by 4 percentage points in the median, but by 19 to 28 in copper, TiN and AuAl₂, and in an earlier test by 38 in VN."}, "notes": ["The spectrum is that of independent particles, without local fields or spin–orbit coupling. The free electrons' damping isn't calculated, but taken as 0.1 eV. The transitions between bands are smeared by 0.1 eV, and their lifetimes, which would smooth peaks and dips, are left out.", "A reflectance is a flat surface's at normal incidence, and the colour is that of its mirror reflection in daylight. They and ε are means over polarisations. The film is free-standing and has that mean ε, and the sunlight is AM1.5G. The sphere is far smaller than the wavelength, and a value for a range is a mean over photon energy.", "The lowest plasmon is taken as the first energy at which ε₁ rises through zero with an ε₂ under 2, or under 5 if that zero is sharp. The strongest peak of energy loss can lie far higher. Over 8 eV ε₁ often grazes zero, so the plasmon can be many eV wide, and another zero could have counted. Its energy hasn't been tested against measurement."], "values": {"unscreened_plasma_energy_of_free_electrons_eV": 6.14, "lowest_plasmon_eV": 14.82, "interband_onset_eV": null, "reflectance_percent": {"450 nm": 31, "550 nm": 44, "633 nm": 57, "650 nm": 62}, "permittivity_at_633_nm": {"ε1": -5.4, "ε2": 7.4}, "interband_ε2": {"0.5 eV": 89, "0.75 eV": 62, "1 eV": 34, "1.25 eV": 19, "1.5 eV": 11, "2 eV": 7.1, "3 eV": 7.8, "5 eV": 12}, "plasmonic_quality_−ε1/ε2_at_633_nm": 0.72, "colour_CIELAB": {"L*": 72, "a*": 9, "b*": 15, "C*": 17}, "sunlight_absorbed_by_an_opaque_piece_percent": 36, "daylight_through_a_10_nm_film_percent": 49, "absorption_of_a_small_sphere_in_water_um2_per_um3": {"400 to 700 nm": 25, "700 to 1350 nm": 4.1}, "mean_interband_ε2_from_800_to_2500_nm": 40}, "structure": {"cell": {"a": 6.425}, "sites": [["Pt", "8c", 0.25, 0.25, 0.25], ["Hf", "4a", 0, 0, 0], ["Ga", "4b", 0.5, 0.5, 0.5]], "relaxed_in": "r²SCAN", "starting_structure": "a guess, made by putting other elements into a known structure and scaling its cell"}, "ground_state": {"method": "r²SCAN", "program": "dft", "energy_above_hull_meV_per_atom": 174, "magnetic_order": "none"}, "notes_on_the_results": {"notes": ["The mean ε₁ first rises through zero at 2.38 eV, but with an ε₂ of 6.6 that is too damped to count as a plasmon. The lowest zero that is sharp, or has little loss, is the plasmon at 14.82 eV.", "Up to 8 eV, the mean ε₂ of the transitions between bands has local peaks of 89 at 0.5 eV, 14 at 3.9 eV and 15 at 5.4 eV. It is already over 1 at 0.3 eV, the lowest energy that is looked at, so no onset is given. A clear window, in which it stays under 1 just above the plasmon, is looked for only where the plasmon lies under 5 eV.", "Between 0.5 and 5 eV, a small sphere of it in water absorbs with its most prominent peak at 2.30 eV, where its cross-section for each volume is 33 μm² per μm³ and ε is −1.4 + 6.9i. The sphere's plasmon needs ε₁ near −3.5 and a small ε₂.", "The remaining notes are on the crystal's structure and ground state.", "The crystal lies 174 meV per atom above another structure of this formula, one from Alexandria in space group P6_3/mmc."]}, "run_times": {"this_property": ["r²SCAN single point with independent-particle optics (4 atoms, 1,024 k-points, 75 bands, k·p interpolation between the k-points): 25 s on 4 vCPUs (AMD EPYC)."]}}